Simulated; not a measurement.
{"formula": "Zr3RuIr2", "space_group": "Cmmm", "property": "plasma frequency and Fermi velocity", "method": {"name": "r²SCAN", "program": "The DFT code and BoltzTraP2 26.3.1", "known_error": "In our tests on 28 metals, its plasma frequencies missed the measured ones by 13% in the median and were mostly too high, most of all in the magnets Fe and FeSn, at 1.7 and 2.6 times the measured."}, "notes": ["BoltzTraP2 interpolated the bands from 5949 irreducible k-points. The sums over the Fermi surface are at 300 K, without spin–orbit coupling. The plasma frequency is Drude's, unscreened. All electrons are taken to have one mean free path λ, which isn't calculated. Correlations that make electrons heavier are left out."], "structure": {"cell": {"a": 4.492, "b": 13.476, "c": 3.491}, "sites": [["Zr", "2a", 0, 0, 0], ["Zr", "4i", 0, 0.3342, 0], ["Ru", "2c", 0.5, 0, 0.5], ["Ir", "4j", 0, 0.167, 0.5]], "relaxed_in": "r²SCAN", "starting_structure": "a calculated one from the Alexandria database"}, "values": {"plasma_frequency_eV": 5.68, "rms_fermi_velocity_1e5_m_per_s": 5.63, "resistivity_times_mean_free_path_1e-16_ohm_m2": 9.31, "lowest_plasma_frequency_eV": 4.55, "highest_plasma_frequency_eV": 7.02, "resistivity_times_mean_free_path_along_best_axis_1e-16_ohm_m2": 5.9, "resistivity_times_mean_free_path_along_worst_axis_1e-16_ohm_m2": 15.0}, "ground_state": {"method": "r²SCAN", "program": "dft", "energy_above_hull_meV_per_atom": 81, "magnetic_order": "none"}, "notes_on_the_results": {"notes": ["The plasma frequency is 7.02 eV along c, 5.19 along a and 4.55 along b, with a root mean square of 5.68. On their own k-mesh, these sums have 0.69 states per eV and atom at the Fermi level.", "The resistivity times λ is 5.90 × 10⁻¹⁶ Ω m² along c, 11.6 along a and 15.0 along b, with a harmonic mean of 9.31."]}, "run_times": {"this_property": ["r²SCAN single point with band energies (6 atoms, 384 k-points, bands at 132 k-points): 13 s on 4 vCPUs (Intel Xeon).", "r²SCAN single point with band energies, 12 runs (6 atoms, 384 k-points): from 4 s (bands at 318 k-points) to 17 s (bands at 1,488 k-points) on 16 vCPUs, summing to 2.1 min.", "BoltzTraP2, band interpolation and Boltzmann transport, 4 runs (6 atoms, 8 bands): from 14 s (318 irreducible k-points) to 36 s (2,106 irreducible k-points) on 4 vCPUs (AMD EPYC), summing to 84 s.", "BoltzTraP2, band interpolation and Boltzmann transport (6 atoms, 8 bands, 5,949 irreducible k-points): 2.2 min on 32 vCPUs (AMD EPYC).", "Together these used 1.9 vCPU-hours."]}}